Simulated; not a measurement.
{"formula": "LaNi5", "space_group": "P6/mmm", "property": "surface energy and work function", "of": {"face": "(1 0 -1 0)", "terminations": ["Ni, with 2 Ni at 0.72 Å beneath it as cut", "LaNi, with Ni at 1.43 Å beneath it as cut"]}, "method": {"name": "r²SCAN on a slab", "program": "dft", "known_error": "In our r²SCAN tests on four faces of Fe and Ni, work functions were 0.25 to 1.0 eV too low, and Fe's mean surface energy matched measurement; other magnets' are untested."}, "notes": ["The slab was started in the crystal's magnetic order, and no other was tried at the face.", "The surface stress is rough: in our test on one face of a metal, it went from 0.8 to 1.9 N/m with the mesh and the thickness.", "The moments are sizes, for each element's outermost atoms, however deep those lie. Each is within a sphere whose radius is about 0.4 of its atom's shortest bond, so a change in that bond at the face changes the value by that alone.", "The cut breaks 35.8 La–Ni (2.86 to 3.17 Å) and 25.6 Ni–Ni (2.43 to 2.86 Å) bonds per nm², for the two new faces together.", "The slab's two sides differ, so its energy and stress are their means, and any pair of numbers is in the order of the terminations.", "The slab is bare and stoichiometric. A learned potential (PET-OMat) chose its cut and starting positions, from which r²SCAN relaxed it, with its middle held. A reconstruction may have been missed, and no other thickness was tried.", "The remaining notes are on the crystal's structure and ground state.", "r²SCAN can give a metal moments that are too large, or that the real one lacks, and can choose the wrong order."], "structure": {"cell": {"a": 4.96, "c": 3.938}, "sites": [["La", "1a", 0, 0, 0], ["Ni", "2c", "1/3", "2/3", 0], ["Ni", "3g", 0.5, 0, 0.5]], "relaxed_in": "r²SCAN", "starting_structure": "a measured one from the Crystallography Open Database", "slab": {"atoms": 18, "thickness_A": 12.9, "surface_cell": {"a": 3.94, "b": 4.96, "gamma": 90.0}}}, "values": {"mean_surface_energy_J_per_m2": 1.84, "work_function_eV": [4.91, 3.15], "mean_tensile_surface_stress_averaged_over_directions_N_per_m": 1.6, "outer_atoms_move_out_from_slab_middle_A": [{"Ni": -0.25}, {"La": -0.02, "Ni": -0.13}], "moment_within_spheres_of_topmost_atoms_μB": [{"Ni": 0.73}, {"Ni": 0.23}], "their_moment_within_spheres_in_the_crystal_μB": [{"Ni": 0.39}, {"Ni": 0.49}]}, "measured": ["Measured on Ni5La (phase not stated): work function 3.47 eV (1200 to 1450 K, thermionic, at maximum emission current, thermionic emission)."], "ground_state": {"method": "r²SCAN", "program": "dft", "energy_above_hull_meV_per_atom": 0, "magnetic_order": "ferromagnetic"}, "run_times": {"this_property": ["The learned potential PET-OMat, first guess at the structure, which DFT may not use (6 atoms): 8 s on 4 vCPUs (AMD EPYC).", "The learned potential PET-OMat, screening and relaxations of candidate slabs, 3 runs (at most 96 atoms): from 46 s (1 face) to 3.2 min (12 faces) on 16 vCPUs (AMD EPYC), summing to 4.8 min.", "r²SCAN relaxation in a fixed cell, 2 runs (spin-polarised, cell with vacuum, 5 steps): 6 s (18 atoms, 80 k-points) and 14 s (48 atoms, 24 k-points) on one H100 GPU.", "r²SCAN relaxation in a fixed cell (18 atoms, 64 k-points, spin-polarised, cell with vacuum, 4 steps): 38 s on 4 vCPUs (AMD EPYC 9R45).", "r²SCAN relaxation in a fixed cell, 2 runs (spin-polarised, cell with vacuum): 3.4 min (24 atoms, 64 k-points, 5 steps) and 4.5 min (48 atoms, 24 k-points, 4 steps) on 16 vCPUs (AMD EPYC).", "r²SCAN single point, 4 runs (spin-polarised): from 43 s (6 atoms, 2,057 k-points) to 2.9 min (18 atoms, 154 k-points, cell with vacuum) on 4 vCPUs, summing to 6.2 min.", "r²SCAN single point, 4 runs (spin-polarised): from 41 s (6 atoms, 2,783 k-points) to 4.9 min (48 atoms, 54 k-points, cell with vacuum) on 16 vCPUs, summing to 11 min.", "r²SCAN single point (48 atoms, 54 k-points, spin-polarised, cell with vacuum): 11 min on 32 vCPUs (Intel Xeon).", "Together these used 12 vCPU-hours and 20 s of an H100.", "These runs were for 5 cuts of its faces together."]}}